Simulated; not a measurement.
{"formula": "ScMg2", "space_group": "C2/m", "property": "plasma frequency and Fermi velocity", "method": {"name": "r²SCAN", "program": "The DFT code and BoltzTraP2 26.3.1", "known_error": "In our tests on 28 metals, its plasma frequencies missed the measured ones by 13% in the median and were mostly too high, most of all in the magnets Fe and FeSn, at 1.7 and 2.6 times the measured."}, "notes": ["BoltzTraP2 interpolated the bands from 4591 irreducible k-points. The sums over the Fermi surface are at 300 K, without spin–orbit coupling. The plasma frequency is Drude's, unscreened. All electrons are taken to have one mean free path λ, which isn't calculated. Correlations that make electrons heavier are left out.", "These are the figures of the magnetic order that is given, and can change much with that order.", "The remaining notes are on the crystal's structure and ground state.", "r²SCAN can give a metal moments that are too large, or that the real one lacks, and can choose the wrong order."], "caution": "The crystal's structure or ground state is in some doubt; see the notes after the results.", "structure": {"cell": {"a": 11.746, "b": 3.222, "c": 7.684, "beta": 105.22}, "sites": [["Sc", "4i", 0.1397, 0, 0.0293], ["Mg", "4i", 0.1926, 0, 0.6374], ["Mg", "4i", 0.4726, 0, 0.6943]], "relaxed_in": "r²SCAN", "starting_structure": "a calculated one from the Alexandria database"}, "values": {"plasma_frequency_eV": 3.25, "rms_fermi_velocity_1e5_m_per_s": 3.98, "resistivity_times_mean_free_path_1e-16_ohm_m2": 20.4, "lowest_plasma_frequency_eV": 2.81, "highest_plasma_frequency_eV": 3.5, "resistivity_times_mean_free_path_along_best_axis_1e-16_ohm_m2": 18.2, "resistivity_times_mean_free_path_along_worst_axis_1e-16_ohm_m2": 24.8}, "ground_state": {"method": "r²SCAN", "program": "dft", "energy_above_hull_meV_per_atom": 16, "magnetic_order": "antiferromagnetic"}, "notes_on_the_results": {"notes": ["The plasma frequency is 3.50 eV at 8° from a, 3.39 along b and 2.81 at 8° from the normal to the ab plane, with a root mean square of 3.25. On their own k-mesh, these sums have 0.59 states per eV and atom at the Fermi level.", "The resistivity times λ is 18.2 × 10⁻¹⁶ Ω m² along b, 19.4 at 18° from a and 24.8 at 18° from the normal to the ab plane, with a harmonic mean of 20.4.", "The remaining notes are on the crystal's structure and ground state.", "Another structure of this formula, one built by analogy in space group I4/mmm, lies 10 meV per atom below the crystal."]}, "run_times": {"this_property": ["r²SCAN single point with band energies, 14 runs (12 atoms, 384 k-points, spin-polarised): from 27 s (bands at 241 k-points) to 2.7 min (bands at 919 k-points) on 16 vCPUs, summing to 20 min.", "BoltzTraP2, band interpolation and Boltzmann transport, 4 runs (12 atoms): from 5 s (16 bands, 91 irreducible k-points) to 16 s (18 bands, 1,747 irreducible k-points) on 4 vCPUs, summing to 34 s.", "BoltzTraP2, band interpolation and Boltzmann transport (12 atoms, 18 bands, 4,591 irreducible k-points): 65 s on 32 vCPUs (AMD EPYC).", "Together these used 5.8 vCPU-hours."]}}